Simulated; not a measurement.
{"formula": "MgH2", "space_group": "P4_2/mnm", "property": "dielectric response", "method": {"name": "r²SCAN perturbation theory, at 0 K", "program": "dft", "known_error": "In our tests against measurements, in r²SCAN, electronic permittivities of main-group and closed-shell compounds were typically 4% too high (65 crystals), and static ones under 20 were 4% off (85, mostly measured at room temperature)."}, "notes": ["The indices and the reflectance, at normal incidence, hold well below the gap and above the vibrations, and the polarisability is by Clausius and Mossotti's relation. A single permittivity is a mean over directions, and the single index and the reflectance follow from the mean electronic permittivity. The principal indices are listed lowest first, and the birefringence is their spread.", "Tensors have x along a and y in the plane of a and b, and a Born tensor is that of the atom at its site's listed position, with a row for each direction of the field.", "The listed frequencies are harmonic, at Γ and transverse, with each degenerate set given once. Stability away from Γ wasn't calculated.", "The remaining notes are on the crystal's structure and ground state.", "The gap in r²SCAN is typically 20 to 30% too narrow, by our tests."], "values": {"static_permittivity": 9.29, "electronic_permittivity": 3.63, "ionic_permittivity": 5.66, "refractive_index": 1.91, "principal_refractive_indices": [1.903, 1.903, 1.911], "birefringence": 0.008, "reflectance_below_the_gap": 0.097, "electronic_polarisability_Å3_per_formula_unit": 3.36, "static_permittivity_tensor": [[10.0, 0, 0], [0, 10.0, 0], [0, 0, 7.8]], "electronic_permittivity_tensor": [[3.62, 0, 0], [0, 3.62, 0], [0, 0, 3.65]], "born_charges_e": [{"site": "Mg", "mean": 1.88, "tensor": [[1.85, 0.12, 0], [0.12, 1.85, 0], [0, 0, 1.94]]}, {"site": "H", "mean": -0.94, "tensor": [[-0.92, -0.21, 0], [-0.21, -0.92, 0], [0, 0, -0.97]]}], "infrared_active_frequencies_cm-1": [308, 564, 892, 1224], "permittivity_that_each_adds": [0.03, 3.62, 1.38, 0.63], "other_optical_frequencies_cm-1": [197, 314, 838, 1008, 1155, 1326, 1517], "highest_polar_longitudinal_frequency_cm-1": 1427}, "measured": ["The measured refractive index is 1.96, for light polarised along c, for the extraordinary ray at 589.3 nm (quoted by Isidorsson et al., arXiv:cond-mat/0305418, 2003).", "The measured refractive index is 1.95, for light polarised in the basal plane, for the ordinary ray at 589.3 nm (quoted by Isidorsson et al., arXiv:cond-mat/0305418, 2003).", "An index that is measured with visible or near-infrared light lies above its long-wavelength limit, and the more so the nearer the light is to the gap.", "Measured: refractive index 1.96 (alpha, rutile type, at 589.3 nm, along c, optical measurement).", "Measured: refractive index 1.95 (alpha, rutile type, at 589.3 nm, in the basal plane, optical measurement)."], "structure": {"cell": {"a": 4.485, "c": 2.996}, "sites": [["Mg", "2a", 0, 0, 0], ["H", "4f", 0.3047, 0.3047, 0]], "relaxed_in": "r²SCAN", "starting_structure": "a measured one from the Crystallography Open Database"}, "ground_state": {"method": "r²SCAN", "program": "dft", "energy_above_hull_meV_per_atom": 0, "magnetic_order": "none"}, "notes_on_the_results": {"notes": ["Of the 5.66 that the ions add to the mean permittivity, 3.62 comes from the vibration at 564 cm⁻¹ (kinetic energy 93% H), 1.38 from that at 892 cm⁻¹ (92% H) and 0.63 from that at 1224 cm⁻¹ (98% H). The polar vibrations' mean frequency, weighted by what each adds and taken over inverse squares, is 644 cm⁻¹.", "The lowest optical vibration's kinetic energy is 98% Mg, and the highest one's 100% H.", "The structure's symmetry forbids piezoelectricity."]}, "run_times": {"this_property": ["r²SCAN DFPT Γ-point phonons, permittivity and Born charges with their ground state (6 atoms, 144 k-points, further k-points of its own for the field's response): 16 s on 4 vCPUs (AMD EPYC)."]}}